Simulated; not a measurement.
{"formula": "Ca3AgSn2", "space_group": "Pnma", "property": "relaxed structure and formation energy", "method": {"name": "r²SCAN", "program": "dft", "known_error": "On alloys and other crystals with few anions or none in our tests, it missed measured formation enthalpies by 0.05 eV per atom and volumes by 1.5% on average. Its competing phases and elements may have used any of our builds. Put on one zero, their energies agreed within 0.13 meV per atom in nine of ten, but about one magnetic run in fifty ended in another state."}, "notes": ["A learned potential took the relaxation's first steps, and DFT finished it. No distortion of lower symmetry was looked for, except any that an order of spins or orbitals brings, so the crystal may be unstable against one.", "The values with spin–orbit coupling rest on a further run, with no atom moved. All the others leave it out.", "The hull is built from a list of measured and predicted phases of these elements, in the same method. Most of those were relaxed by a learned potential and then loosely by DFT, which in a few left the potential's cell as it was.", "In our tests the cohesive energies of 22 transition metals missed by 0.4 eV per atom on average, and a compound carries its elements' errors in proportion.", "The states at the Fermi level are averaged over about 0.1 eV.", "A label such as Ca1 counts that element's sites, in the structure's order.", "The formation energy is relative to fcc Ca, fcc Ag and grey Sn.", "Our list of phases has no other structure of this formula, so none was compared.", "r²SCAN puts grey tin, the reference for Sn, about 0.1 eV per atom too far below white tin, the metal (against the real difference in Mehl et al., arXiv:2010.07168). So a metal's formation energy can be about 0.1 eV too high for each Sn atom, as our fit to measured intermetallics also finds, with a wide scatter. That changes its energy above the hull only where elemental Sn is a competing phase."], "values": {"formation_energy_eV_per_atom": -0.627, "energy_above_hull_meV_per_atom": 38, "cohesive_energy_eV_per_atom": 3.23, "band_gap_eV": 0.0, "states_at_fermi_level_per_eV_per_atom": 0.41, "unenhanced_sommerfeld_coefficient_mJ_per_K2_per_mol_of_atoms": 0.97, "density_g_per_cm3": 4.52, "volume_Å3_per_atom": 28.48, "magnetic_order": "none", "formation_energy_with_spin_orbit_eV_per_atom": -0.629, "band_gap_with_spin_orbit_eV": 0.0, "states_at_fermi_level_with_spin_orbit_per_eV_per_atom": 0.41, "dimensions_of_bonding": 3, "is_polar": false, "nearest_neighbours_Å": {"Ag–Sn": 2.83, "Ca–Ag": 3.16, "Ca–Sn": 3.25}, "neighbours": {"Ca1": "1 Ag at 3.20 Å, 5 Sn (2 at 3.25, 2 at 3.32 and 1 at 3.35 Å) and 7 Ca at 3.91 to 4.22 Å", "Ca2": "5 Sn at 3.32 to 3.55 Å, 2 Ag at 3.35 Å and 3 Ca (1 at 3.46 and 2 at 3.71 Å)", "Ca3": "3 Ag at 3.16 Å, 5 Sn (2 at 3.25, 1 at 3.29 and 2 at 3.35 Å) and 5 Ca at 3.46 to 4.03 Å", "Ag": "4 Sn (1 at 2.83, 2 at 2.85 and 1 at 3.42 Å) and 6 Ca (3 at 3.16, 1 at 3.20 and 2 at 3.35 Å)", "Sn1": "1 Ag at 2.83 Å and 8 Ca at 3.25 to 3.55 Å", "Sn2": "3 Ag (2 at 2.85 and 1 at 3.42 Å, the nearest two 116° apart) and 7 Ca at 3.25 to 3.36 Å"}, "lowest_mixture_of_other_formulas": [{"formula": "Ca2Sn", "space_group": "Pnma", "share_of_atoms": 0.5, "formation_energy_eV_per_atom": -0.766, "structure_is_from": "the Materials Project"}, {"formula": "CaAgSn", "space_group": "P-6m2", "share_of_atoms": 0.5, "formation_energy_eV_per_atom": -0.564, "structure_is_by_analogy": true}], "energy_above_that_mixture_meV_per_atom": 38}, "structure": {"cell": {"a": 12.622, "b": 4.833, "c": 11.202}, "sites": [["Ca", "4c", 0.0471, 0.25, 0.1264], ["Ca", "4c", 0.2224, 0.25, 0.8143], ["Ca", "4c", 0.3611, 0.25, 0.0812], ["Ag", "4c", 0.1108, 0.25, 0.4026], ["Sn", "4c", 0.3123, 0.25, 0.5138], ["Sn", "4c", 0.4881, 0.25, 0.8252]], "relaxed_in": "r²SCAN", "before_relaxation": {"source": "a calculated one from the Alexandria database", "space_group": "Pnma", "cell": {"a": 12.64, "b": 4.866, "c": 11.199}, "sites": [["Ca", "4c", 0.0461, 0.25, 0.1268], ["Ca", "4c", 0.2213, 0.25, 0.816], ["Ca", "4c", 0.3594, 0.25, 0.0846], ["Ag", "4c", 0.1117, 0.25, 0.4038], ["Sn", "4c", 0.3138, 0.25, 0.5167], ["Sn", "4c", 0.4881, 0.25, 0.8257]]}}, "notes_on_the_results": {"notes": ["The relaxed crystal is itself among the listed phases, one from Alexandria.", "No lower state came from starting with parallel or opposed spins."]}, "run_times": {"relaxation_and_ground_state": ["The learned potential PET-MAD, first guess at the structure, which DFT may not use (24 atoms): 9 s on 4 vCPUs (AMD EPYC).", "r²SCAN single point (24 atoms, 16 k-points, spin-polarised): 62 s on 4 vCPUs (Intel Xeon).", "r²SCAN single point, 10 runs: from 14 s (24 atoms, 72 k-points, light settings) to 2.3 min (48 atoms, 36 k-points, spin-polarised, light settings) on 16 vCPUs, summing to 9.3 min.", "r²SCAN relaxation (24 atoms, 72 k-points, 6 steps): 69 s on 16 vCPUs (Intel Xeon).", "r²SCAN single point with band energies (24 atoms, 72 k-points, bands at 102 k-points): 75 s on 16 vCPUs (Intel Xeon).", "r²SCAN single point with density of states (24 atoms, 32 k-points, 256-point k-mesh for the density of states): 41 s on 16 vCPUs (Intel Xeon).", "r²SCAN+SOC single point with density of states (24 atoms, 32 k-points, 256-point k-mesh for the density of states): 3.1 min on 16 vCPUs (Intel Xeon).", "Together these used 4.2 vCPU-hours."]}}